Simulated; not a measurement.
{"formula": "C4H7I2NS2", "space_group": "Cc", "property": "effective masses", "method": {"name": "r²SCAN+rVV10 without spin–orbit coupling or phonons, as the bare bands' conductivity masses, averaged over each edge's carriers at 300 K", "program": "The DFT code and BoltzTraP2 26.3.1"}, "notes": ["A carrier's mass is the harmonic mean over directions.", "The distance to the next band is the least at one k-point, among the states within 0.1 eV of the edge.", "Spin–orbit coupling on its heavy atoms can change the masses markedly.", "Coordinates of k are in the reciprocal axes of the conventional cell.", "The remaining notes are on the crystal's structure and ground state.", "In a crystal of molecules, the gap in r²SCAN+rVV10 was typically 35 to 45% narrower than by G₀W₀ in our tests.", "With spin–orbit coupling a gap in r²SCAN+rVV10 is usually too narrow, so it needn't be nearer the real one than the gap without."], "caution": "Some of these results are doubtful; see the notes after them.", "values": {"electron_mass_mₑ": 13, "electron_masses_by_direction_mₑ": {"at 9° from c": 7.0, "along b": 14, "at 9° from the normal to the bc plane": 39}, "electron_density_of_states_mass_mₑ": 13, "effective_density_of_conduction_states_at_300_K_per_cm3": 1.1e+21, "conduction_bottom_at": "zone-boundary point k = (1, 0, 0)", "distance_to_the_next_conduction_band_eV": 0.0, "hole_mass_mₑ": 7.7, "hole_masses_by_direction_mₑ": {"at 3° from a": 5.6, "along b": 6.0, "at 3° from the normal to the ab plane": 23}, "hole_density_of_states_mass_mₑ": 14, "effective_density_of_valence_states_at_300_K_per_cm3": 1.3e+21, "valence_top_at": "zone-boundary point k = (0.5, 0.5, −0.5)", "distance_to_the_next_valence_band_eV": 0.0}, "structure": {"cell": {"a": 16.003, "b": 5.895, "c": 12.451, "beta": 126.79}, "sites": [["C", "4a", 0, 0.0565, 0], ["C", "4a", 0.0287, 0.2048, 0.1171], ["C", "4a", 0.3782, 0.1443, 0.3886], ["C", "4a", 0.4079, 0.3873, 0.2541], ["H", "4a", 0.0401, 0.1088, 0.1994], ["H", "4a", 0.0685, 0.0201, 0.0035], ["H", "4a", 0.0981, 0.3062, 0.1548], ["H", "4a", 0.3355, 0.3152, 0.1683], ["H", "4a", 0.4028, 0.4278, 0.7479], ["H", "4a", 0.4733, 0.3293, 0.2549], ["H", "4a", 0.4641, 0.3954, 0.9963], ["N", "4a", 0.425, 0.3168, 0.3773], ["S", "4a", 0.2889, 0.0206, 0.7553], ["S", "4a", 0.4194, 0.0998, 0.5514], ["I", "4a", 0.1278, 0.4246, 0.4534], ["I", "4a", 0.2154, 0.2859, 0.8527]], "relaxed_in": "r²SCAN+rVV10", "starting_structure": "a measured one from the Crystallography Open Database"}, "ground_state": {"method": "r²SCAN+rVV10", "program": "dft", "energy_above_hull_meV_per_atom": 154, "magnetic_order": "none"}, "notes_on_the_results": {"notes": ["The valence band comes within 0.02 eV of its top at the zone-boundary point k = (1, 0, 0) too.", "HSE06 puts a band edge in another valley, so the masses may differ from these.", "The remaining notes are on the crystal's structure and ground state.", "Its volume ends 6% smaller than in the measured structure from which it began. The calculation leaves out thermal and zero-point expansion."], "on_the_method": {"known_error": "We have no test on crystals of molecules or on bands as narrow as its electrons' and holes', whose masses depend strongly on the functional, and whose real carriers often hop as small polarons."}}, "run_times": {"this_property": ["r²SCAN+rVV10 single point with band energies, 6 runs (32 atoms, 24 k-points): from 6 s (bands at 1 k-point) to 1.7 min (bands at 285 k-points) on 16 vCPUs, summing to 5.5 min.", "BoltzTraP2, band interpolation and Boltzmann transport (32 atoms, 7 bands, 457 irreducible k-points): 5 s on 4 vCPUs (AMD EPYC).", "Together these used 89 vCPU-minutes."]}}